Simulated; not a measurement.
{"material": "amorphous Ge₂₃P₇Se₃₉S₃₁", "nominal_atomic_percent": {"Ge": 23.0, "P": 7.0, "S": 31.0, "Se": 39.0}, "how_its_cells_were_made": "A learned potential (a NEP) cooled 6 melts of about 100 atoms (starting temperature 1200 K) at 0.7 K/ps, under 0.3 GPa, and another, PET-MAD, annealed them. VASP, in r²SCAN+rVV10 without spin, then relaxed each glass's atoms and volume at 0 K. The melts were cooled under a load, which was chosen to bring six trial glasses near their measured densities. So fast a quench leaves more disorder than a real glass has, and the composition may really crystallise or unmix.", "cell": "Number 1 of 6. One cell's values scatter about the glass's.", "atoms_in_the_cell": {"Ge": 23, "P": 6, "S": 31, "Se": 39}, "structure": {"method": "A learned potential's quench, last relaxed in r²SCAN+rVV10 by our DFT code.", "cubic_cell_side_angstrom": 14.28, "positions_angstrom": {"Ge": [[4.59, 2.15, 12.72], [5.66, 0.63, 4.61], [8.86, 9.42, 1.81], [3.62, 7.5, 13.67], [9.21, 9.86, 5.47], [0.1, 12.09, 8.36], [8.87, 13.51, 5.48], [13.38, 10.84, 10.92], [11.74, 1.87, 13.59], [10.8, 6.75, 2.69], [7.66, 6.7, 9.06], [7.67, 10.98, 13.5], [4.14, 0.31, 1.31], [2.89, 9.5, 2.24], [12.55, 9.14, 4.73], [6.68, 0.55, 7.94], [0.75, 10.9, 5.1], [12.95, 13.22, 2.39], [10.0, 3.77, 1.63], [4.93, 13.14, 13.24], [11.05, 12.6, 13.07], [1.18, 6.5, 11.28], [1.95, 2.86, 10.65]], "P": [[7.83, 2.1, 10.81], [6.5, 9.03, 7.5], [0.14, 3.15, 13.35], [10.51, 4.94, 8.93], [2.97, 6.44, 3.74], [13.24, 1.06, 8.67]], "S": [[3.8, 3.77, 11.45], [5.26, 10.5, 7.54], [9.74, 2.08, 0.22], [7.38, 8.53, 5.64], [0.88, 1.57, 12.13], [6.88, 10.18, 1.15], [9.01, 12.7, 14.05], [10.79, 0.05, 4.6], [4.84, 0.44, 6.67], [6.19, 14.03, 0.58], [3.57, 2.29, 0.44], [3.73, 0.23, 3.48], [12.76, 13.52, 7.64], [11.75, 2.14, 7.58], [1.76, 7.56, 2.43], [6.42, 2.37, 9.27], [12.51, 3.62, 12.46], [10.54, 2.8, 9.12], [2.07, 5.12, 4.81], [8.83, 5.32, 7.73], [8.56, 0.97, 6.84], [2.35, 1.42, 8.96], [10.76, 13.93, 2.57], [11.48, 0.29, 12.07], [12.15, 5.78, 8.36], [8.66, 7.49, 2.87], [5.87, 11.39, 12.24], [3.05, 12.97, 0.2], [7.7, 5.65, 11.01], [7.9, 4.53, 1.8], [4.41, 0.24, 11.57]], "Se": [[6.86, 2.73, 12.81], [6.37, 2.86, 4.43], [13.52, 9.9, 8.75], [8.23, 9.02, 9.04], [10.36, 9.24, 14.23], [13.25, 7.42, 11.29], [3.17, 9.78, 14.2], [11.07, 11.41, 11.03], [1.54, 11.35, 2.9], [5.35, 6.65, 0.79], [5.58, 6.98, 8.0], [0.67, 12.64, 10.59], [2.61, 8.2, 10.41], [12.71, 11.52, 4.86], [10.84, 5.37, 4.63], [8.36, 14.14, 10.64], [8.69, 9.06, 12.58], [12.4, 8.48, 2.46], [7.14, 13.2, 3.89], [10.99, 3.19, 3.68], [13.57, 1.87, 0.8], [4.34, 5.25, 2.38], [9.92, 5.67, 11.06], [6.91, 2.62, 2.11], [11.21, 5.58, 0.7], [1.89, 12.13, 6.76], [13.78, 9.25, 12.66], [0.39, 8.62, 5.65], [3.85, 8.01, 5.12], [4.88, 9.38, 3.54], [6.71, 13.01, 9.4], [0.68, 4.65, 9.83], [1.71, 6.11, 13.55], [12.84, 12.04, 0.23], [4.6, 7.57, 11.49], [0.75, 2.01, 7.55], [9.23, 11.66, 6.98], [9.66, 10.97, 3.43], [10.85, 8.25, 6.09]]}}, "density": {"method": "The volume that VASP's r²SCAN+rVV10 gave after the learned potential's quench.", "known_error": "It was about 4% under the measured density in 32 chalcogenide glasses and films.", "g_per_cm3": 3.38}, "thermal_conductivity": {"method": "Calculated by the harmonic theory of Allen and Feldman, in r²SCAN+rVV10 without spin, by our plane-wave PAW DFT code. That relaxed the cell's atoms again at its volume, to 0.003 eV/Å, and found its force constants by perturbation theory, at 300 eV and Γ. They were interpolated to 4×4×4 wavevectors, with the long-ranged forces of the Born charges. A mode's diffusivity sums its couplings to the others by the heat flux, and we gave that sum's delta function a Gaussian's standard deviation of 0.52 meV, which is four spacings of the lower half of the modes. The modes have Bose–Einstein statistics, and the structure is frozen at every temperature. Anharmonicity, the long free paths of sound waves, any electrons' heat and a film's interfaces are left out.", "known_error": "It usually reads low, and it failed its check on changes. For about 35 chalcogenide glasses and films at room temperature, it gave a median of about 0.75 of the measured value, and 0.6 to 1.15 for eight in ten. Most bulk selenides read about 0.7, as did Ge₂Sb₂Te₅, the best-measured film, while one laboratory's films and two Te-rich glasses mostly read high. It followed the changes among bulk Ge–Ga–Se glasses, but among like tellurides it did worse than assuming none. Other temperatures are unchecked, and many such glasses soften or crystallise below 600 K.", "cautions": ["Some of these results are doubtful; see the notes after them."], "at_300_k_w_per_m_k": 0.132, "along_x_y_and_z_at_300_k_w_per_m_k": [0.113, 0.145, 0.138], "by_temperature_w_per_m_k": {"100 K": 0.114, "150 K": 0.123, "200 K": 0.128, "250 K": 0.131, "300 K": 0.132, "400 K": 0.134, "500 K": 0.135, "600 K": 0.135}, "notes_on_the_results": {"cautions": ["In this cell, some interpolated modes away from Γ are imaginary, and are left out."]}}, "dielectric_response": {"method": "Perturbation theory in r²SCAN+rVV10 by our DFT code, on one shifted k-point, with the ions' part from the harmonic modes at Γ. One soft mode can dominate that part in a cell.", "known_error": "These weren't checked against measurements, and defect levels in a quenched cell's gap can inflate them. In 99 chalcogenide cells the electronic constant was a median 6% above that of a method in VASP, and the static one 9%.", "electronic_dielectric_constant": 5.26, "static_dielectric_constant": 6.96, "mean_born_charges_e": {"Ge": 2.35, "P": 1.81, "S": -1.16, "Se": -0.75}}, "run_times": ["r²SCAN+rVV10 relaxation, perturbation theory with a field and Allen–Feldman sums in our DFT code (99 atoms): 700 s on 16 vCPUs (AMD EPYC)."]}